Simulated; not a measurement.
{"formula": "Mg4Pd3Pt2", "space_group": "P-3m1", "property": "electric field gradients and quadrupole couplings", "method": {"name": "r²SCAN", "program": "our DFT code", "known_error": "These runs use's own PAW data, which differ from the ground state's."}, "notes": ["The gradients are for atoms at rest. Vzz is the tensor's principal value of largest size. A coupling is the size of eQVzz/h, for the isotope's tabulated quadrupole moment Q (Stone, IAEA, INDC(NDS)-0833, 2021). A site's number counts its element's sites in the structure's order.", "Spin–orbit coupling is left out, which can move the gradients at and beside Pt. In our tests it moved some heavy elements' by next to nothing, and Bi's in Bi₂Se₃ by over half.", "We haven't compared a gradient at Pt with measurement, so the known error doesn't cover it."], "values": {"sites": {"Mg1": {"Vzz_1e21_V_per_m2": 1.1, "asymmetry": 0.0, "isotope": "25Mg", "quadrupole_coupling_size_MHz": 5.31, "highest_NQR_line_MHz": 1.59}, "Mg2": {"Vzz_1e21_V_per_m2": -0.34, "asymmetry": 0.0, "isotope": "25Mg", "quadrupole_coupling_size_MHz": 1.63, "highest_NQR_line_MHz": 0.488}, "Pd1": {"Vzz_1e21_V_per_m2": 0.08, "asymmetry": 0.0, "isotope": "105Pd", "quadrupole_coupling_size_MHz": 1.35, "highest_NQR_line_MHz": 0.406}, "Pd2": {"Vzz_1e21_V_per_m2": null}, "Pt": {"Vzz_1e21_V_per_m2": -8.19, "asymmetry": 0.0, "Vzz_axis": "along c (along its bonds to Mg and Pd)"}}}, "structure": {"cell": {"a": 4.406, "c": 8.305}, "sites": [["Mg", "2c", 0, 0, 0.3287], ["Mg", "2d", "1/3", "2/3", 0.1071], ["Pd", "1a", 0, 0, 0], ["Pd", "2d", "1/3", "2/3", 0.43], ["Pt", "2d", "1/3", "2/3", 0.779]], "relaxed_in": "r²SCAN", "starting_structure": "a calculated one from the Alexandria database"}, "ground_state": {"method": "r²SCAN", "program": "our DFT code", "energy_above_hull_meV_per_atom": 60, "magnetic_order": "none"}, "notes_on_the_results": {"notes": ["In 10²¹ V/m², Vzz comes out as +0.34 (asymmetry 0.00) at Pd2. That isn't given as a value, since it changes much with the k-points.", "By Löwdin's projections in our DFT code, Pt's d orbitals hold 9.45 electrons, and dxy + dx²−y² − (dxz + dyz)/2 − dz² is +0.02, with z along the axis of Vzz. These counts move charge from anions to cations, so they compare only between sites with like neighbours, and to about 0.03 electron. A positive imbalance makes Vzz more positive, but uneven p orbitals, which aren't counted, often outweigh it.", "The gradient at Pd1 and Pt is what is left of large parts that cancel. In our repeats of gradients over 0.3 × 10²¹ V/m² that passed our other checks, our DFT code's and VASP's sizes differed by over a quarter at 3 of 36 sites of Pd.", "At Mg1, Mg2 and Pd1, a coarser mesh of k-points may change the gradient by up to a quarter, or by 0.04 × 10²¹ V/m² where it is small."]}, "run_times": {"this_property": ["Our DFT code, r²SCAN single point with electric field gradients (9 atoms, 3,630 k-points): 84 s on 4 vCPUs (Intel Xeon).", "Our DFT code, r²SCAN single point with electric field gradients on a coarser k-mesh as a check (9 atoms, 1,800 k-points): 52 s on 4 vCPUs (Intel Xeon).", "Our DFT code, r²SCAN single point (9 atoms, 726 k-points): 25 s on 4 vCPUs (AMD EPYC).", "Together these used 11 vCPU-minutes."]}}